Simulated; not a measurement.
{"material": "amorphous SiO₂/largely crystalline HfO₂ with an oxide layer of 75% Tb and 25% Pr", "family": "dipole layers between amorphous silica and largely crystalline hafnia", "design": {"dopant": "Pr", "codopant": "Tb", "share": 75}, "added_cations_1e14_per_cm2": {"Pr": 1.81, "Tb": 5.44}, "method": "Learned potentials made this structure. NEP89 quenched the two films, and PET-MAD relaxed them, and then, with every mass set to 25 u, melted the middle of the stack at 5000 K, held it at 3200 K for 4.5 ps, cooled it to 1400 K in 9 ps and then to 100 K, and relaxed it. r²SCAN in our DFT code at 500 eV (PAW, Γ point, dipole correction) then relaxed it for up to 12 steps, towards 0.12 eV/Å. Atoms tagged 0 stayed where the potentials put them, and those tagged 2 moved as one body. The undoped stacks' and crystalline oxides' values were calculated beforehand in our DFT code, with the same PAW files. A threshold shift is the vacuum step of a blank, which is the same stack with a layer of HfO₂, less this stack's. The learned potential is poor for open 4f shells, so it melted La in place of Pr, and only the DFT relaxation tells the two apart. There Pr is trivalent, with its 4f electrons held in the core, so their levels are left out of the gap. The learned potential is poor for open 4f shells, so it melted Y in place of Tb, and only the DFT relaxation tells the two apart. There Tb is trivalent, with its 4f electrons held in the core, so their levels are left out of the gap.", "check_against_measurements": "This method missed its check: for six elements, differences between mean shifts were 0.32 V off, where 0.25 was allowed and predicting no change gives 0.44. That supports a large change's direction, and not its size. The other quantities are unchecked. No measured shift was compared for Pr. No measured shift was compared for Tb.", "limits": "There is no silicon channel, gate metal or fixed charge, and the layer was put at the interface by hand. The potentials have no explicit long-range electrostatics. PET-MAD's energies favour large dipoles more than r²SCAN's do, so it probably exaggerates differences between layers. The slab's free faces can set its gap. The melt's height is fixed by an assumed volume for each oxide, which the added thickness mostly repeats.", "note": "This is one small glass. Its step scatters from glass to glass by 0.6 to 1.2 V, depending on the layer, so only the mean of many is a prediction. A state's shares are as our DFT code divides it among the atoms, and another division would give other shares.", "caution": "Some of these results are doubtful; see the notes after them.", "zero_of_the_shifts": "The blank only adds HfO₂ to HfO₂, which should shift nothing, yet its vacuum step lies 0.26 ± 0.05 V from that of the stack with no layer, for an unknown cause. So the zero of these shifts is unsure by about that much, and those from the blank were mostly more negative than the measured ones.", "threshold_shift_of_all_cells_V": {"mean": -0.464, "standard_error": 0.074, "cells": 128, "mean_from_the_stack_with_no_layer": -0.199}, "r2SCAN": {"vacuum_step_hafnia_less_silica_eV": -1.716, "slab_gap_eV": 4.035, "highest_filled_state_shares": {"O": 0.95, "Si": 0.0, "Hf": 0.03, "Tb": 0.02, "Pr": 0.01}, "lowest_empty_state_shares": {"O": 0.42, "Si": 0.0, "Hf": 0.57, "Tb": 0.01, "Pr": 0.0}, "threshold_shift_V": 0.146, "largest_force_left_eV_per_angstrom": 0.109, "dopants": {"Pr": {"effective_coordination_number": 6.06, "oxygen_bond_angstrom": 2.464, "share_of_its_oxygens_on_Si": 0.42, "share_of_its_oxygens_on_Hf": 0.58}, "Tb": {"effective_coordination_number": 5.03, "oxygen_bond_angstrom": 2.272, "share_of_its_oxygens_on_Si": 0.5, "share_of_its_oxygens_on_Hf": 0.62}}, "Si_O_Si_bridges": 39, "oxygens_on_one_Si": 18, "O_O_bonds": 0}, "structure_from_the_learned_potentials": {"cell_angstrom": [10.5, 10.5, 29.0], "elements": "O Si Si O O Si Si O O Si O O O O O O Si Si O O O O O Si O O O O O Si O O Si Si Si O O O O O Si O Si O O Si O Si O O O O O O Si Si Si O Si O Si O O O O O Si Si Si O O O O O O O Hf O O Hf Hf O Hf O Hf O O Hf O O O Hf O O Hf O Hf O O Hf O O O O Hf O O O Hf Hf O O O Hf O Hf O Hf O O O Hf O Hf O Hf O O O Hf O O Hf O O Hf O Hf O O O Hf O O Tb O O O Tb O O O Tb Tb O O Tb Pr O Pr O O Tb O", "tags": "01110110100100100000110011110000010110001101001101000110001101001101100012212112121121211212222111121122221221122221211121122112121112212211212211111111111111111111", "positions_angstrom": [[3.617, 1.126, 7.208], [1.443, 1.16, 10.615], [7.676, 1.122, 17.304], [8.011, 0.881, 10.016], [2.63, 7.328, 5.381], [7.021, 6.048, 11.438], [4.687, 4.29, 14.083], [6.095, 4.151, 5.618], [9.468, 4.88, 16.008], [1.507, 3.139, 6.004], [9.418, 0.23, 5.835], [2.029, 8.231, 9.829], [2.141, 4.634, 5.765], [0.182, 6.115, 5.827], [5.947, 2.937, 10.061], [10.441, 2.784, 5.672], [6.279, 2.517, 5.808], [1.749, 6.162, 6.157], [7.219, 9.412, 6.687], [8.988, 1.961, 7.758], [1.116, 5.044, 14.374], [7.135, 1.91, 12.219], [2.459, 2.173, 5.107], [8.832, 9.543, 6.788], [8.316, 6.578, 10.682], [4.53, 8.438, 10.877], [1.446, 10.189, 11.376], [9.25, 5.42, 13.48], [9.32, 8.074, 6.391], [2.61, 7.685, 8.477], [4.846, 8.746, 6.148], [6.202, 2.205, 7.407], [6.778, 5.261, 6.609], [7.884, 0.567, 11.605], [9.443, 6.507, 6.763], [0.122, 1.277, 9.696], [5.106, 3.355, 12.738], [1.699, 2.822, 7.599], [9.465, 6.393, 8.394], [7.808, 2.2, 5.357], [1.298, 8.535, 11.214], [5.788, 6.165, 10.409], [3.26, 8.761, 5.924], [0.171, 5.335, 10.606], [5.09, 1.649, 5.092], [9.194, 1.832, 6.133], [2.716, 1.577, 9.682], [10.196, 5.71, 14.769], [9.324, 9.931, 8.286], [6.819, 7.043, 12.678], [3.969, 6.852, 8.79], [2.619, 8.9, 7.402], [6.53, 4.688, 8.108], [1.333, 2.107, 11.93], [6.257, 3.161, 11.621], [3.077, 2.262, 8.235], [6.088, 8.315, 7.054], [6.265, 6.781, 6.564], [9.788, 6.526, 10.021], [9.33, 0.153, 12.162], [3.602, 1.123, 5.577], [7.221, 4.467, 11.822], [8.343, 5.433, 6.264], [1.749, 6.509, 7.765], [7.054, 9.79, 12.141], [10.269, 7.986, 10.806], [5.746, 3.326, 8.485], [9.242, 0.9, 8.962], [5.097, 7.482, 9.746], [5.972, 8.356, 8.687], [3.092, 10.142, 5.074], [4.138, 3.494, 8.335], [9.653, 2.653, 13.316], [0.263, 7.99, 21.902], [0.312, 9.742, 23.857], [8.452, 2.216, 16.397], [1.678, 9.74, 22.382], [6.004, 1.382, 17.365], [2.773, 7.95, 18.88], [6.927, 2.733, 22.401], [7.66, 7.925, 19.354], [5.516, 0.988, 21.912], [5.851, 1.028, 19.729], [2.692, 1.751, 17.385], [9.518, 4.484, 23.493], [9.314, 8.998, 19.733], [8.371, 9.738, 23.922], [0.512, 4.485, 19.798], [9.99, 9.82, 14.53], [8.038, 4.483, 22.114], [5.782, 8.023, 18.412], [6.927, 6.234, 22.4], [3.114, 9.738, 23.917], [8.372, 6.237, 23.922], [1.678, 2.739, 22.38], [6.594, 2.847, 20.349], [4.496, 8.254, 19.879], [1.568, 2.72, 20.276], [4.254, 3.204, 15.232], [6.93, 9.735, 22.396], [6.975, 6.236, 20.272], [4.106, 10.253, 19.672], [5.557, 2.733, 23.873], [5.511, 4.483, 21.914], [1.677, 6.24, 22.382], [2.793, 7.99, 22.098], [3.452, 6.52, 16.497], [8.041, 7.985, 22.109], [9.517, 7.986, 23.492], [4.385, 2.662, 17.142], [9.614, 3.612, 18.696], [5.512, 7.979, 21.914], [8.371, 2.733, 23.926], [9.519, 0.987, 23.491], [5.558, 6.232, 23.873], [0.234, 0.983, 13.518], [0.261, 4.489, 21.901], [2.459, 1.075, 19.322], [6.667, 9.601, 20.285], [3.666, 5.392, 13.576], [0.314, 2.739, 23.858], [8.734, 5.256, 17.885], [6.904, 4.705, 18.038], [4.26, 4.487, 23.494], [5.556, 9.736, 23.863], [2.992, 5.939, 18.288], [9.687, 6.218, 19.392], [2.795, 0.988, 22.096], [0.547, 1.05, 18.411], [4.26, 7.986, 23.494], [1.572, 6.199, 20.21], [7.856, 1.153, 18.929], [0.666, 8.032, 19.471], [2.791, 4.492, 22.098], [0.313, 6.237, 23.859], [9.358, 8.72, 16.17], [0.266, 0.993, 21.9], [4.261, 0.986, 23.493], [0.283, 8.268, 17.573], [1.413, 9.873, 20.247], [8.044, 0.986, 22.106], [5.72, 4.632, 19.685], [3.114, 2.739, 23.909], [3.114, 6.24, 23.914], [9.707, 0.595, 19.951], [4.423, 8.181, 14.593], [4.398, 4.438, 18.039], [8.14, 10.132, 16.913], [0.489, 4.183, 12.402], [4.321, 6.134, 19.892], [1.012, 1.73, 15.079], [1.741, 7.903, 12.598], [8.804, 8.431, 13.027], [2.516, 6.956, 14.516], [7.82, 8.124, 14.918], [1.516, 4.568, 18.022], [5.343, 8.628, 12.76], [7.908, 3.536, 14.448], [8.15, 7.258, 17.474], [5.867, 7.104, 16.049], [4.276, 2.23, 19.318], [6.049, 4.964, 14.744], [0.536, 2.604, 16.929], [10.496, 7.26, 15.027]]}, "structure_after_r2SCAN": {"cell_angstrom": [10.5, 10.5, 29.0], "elements": "O Si Si O O Si Si O O Si O O O O O O Si Si O O O O O Si O O O O O Si O O Si Si Si O O O O O Si O Si O O Si O Si O O O O O O Si Si Si O Si O Si O O O O O Si Si Si O O O O O O O Hf O O Hf Hf O Hf O Hf O O Hf O O O Hf O O Hf O Hf O O Hf O O O O Hf O O O Hf Hf O O O Hf O Hf O Hf O O O Hf O Hf O Hf O O O Hf O O Hf O O Hf O Hf O O O Hf O O Tb O O O Tb O O O Tb Tb O O Tb Pr O Pr O O Tb O", "tags": "01110110100100100000110011110000010110001101001101000110001101001101100012212112121121211212222111121122221221122221211121122112121112212211212211111111111111111111", "positions_angstrom": [[3.617, 1.126, 7.208], [1.437, 1.237, 10.602], [7.345, 1.566, 17.114], [8.015, 1.005, 9.968], [2.63, 7.328, 5.381], [7.047, 6.089, 11.371], [4.438, 4.469, 13.878], [6.095, 4.151, 5.618], [9.121, 5.321, 15.913], [1.507, 3.139, 6.004], [9.418, 0.23, 5.835], [2.037, 8.138, 9.872], [2.141, 4.634, 5.765], [0.182, 6.115, 5.827], [5.943, 2.956, 10.056], [10.441, 2.784, 5.672], [6.279, 2.517, 5.808], [1.749, 6.162, 6.157], [7.219, 9.412, 6.687], [8.988, 1.961, 7.758], [0.962, 5.315, 14.687], [7.112, 1.988, 12.223], [2.459, 2.173, 5.107], [8.832, 9.543, 6.788], [8.361, 6.439, 10.592], [4.568, 8.429, 10.909], [1.491, 10.232, 11.225], [9.303, 5.829, 13.365], [9.32, 8.074, 6.391], [2.61, 7.685, 8.477], [4.846, 8.746, 6.148], [6.202, 2.205, 7.407], [6.778, 5.261, 6.609], [7.966, 0.716, 11.557], [9.443, 6.507, 6.763], [0.151, 1.327, 9.638], [5.004, 3.448, 12.658], [1.699, 2.822, 7.599], [9.465, 6.393, 8.394], [7.808, 2.2, 5.357], [1.162, 8.632, 11.106], [5.79, 6.162, 10.379], [3.26, 8.761, 5.924], [0.325, 5.514, 10.662], [5.09, 1.649, 5.092], [9.194, 1.832, 6.133], [2.741, 1.63, 9.701], [10.053, 6.089, 14.777], [9.324, 9.931, 8.286], [6.923, 7.151, 12.555], [3.969, 6.852, 8.79], [2.619, 8.9, 7.402], [6.53, 4.688, 8.108], [1.326, 2.203, 11.917], [6.207, 3.207, 11.606], [3.077, 2.262, 8.235], [6.088, 8.315, 7.054], [6.265, 6.781, 6.564], [9.83, 6.568, 9.987], [9.457, 0.446, 12.051], [3.602, 1.123, 5.577], [7.161, 4.519, 11.859], [8.343, 5.433, 6.264], [1.749, 6.509, 7.765], [7.258, 9.866, 12.033], [10.154, 8.124, 10.609], [5.746, 3.326, 8.485], [9.264, 0.915, 8.947], [5.094, 7.488, 9.744], [5.972, 8.356, 8.687], [3.092, 10.142, 5.074], [4.138, 3.494, 8.335], [9.672, 3.058, 13.313], [-0.004, 8.572, 21.742], [0.045, 10.323, 23.697], [8.041, 2.638, 16.138], [1.411, 10.321, 22.222], [5.679, 1.805, 17.272], [2.52, 8.527, 18.729], [6.659, 3.314, 22.24], [7.404, 8.489, 19.197], [5.248, 1.569, 21.752], [5.622, 1.594, 19.574], [2.488, 2.357, 17.302], [9.251, 5.065, 23.332], [9.053, 9.577, 19.565], [8.103, 10.319, 23.762], [0.235, 5.054, 19.645], [9.797, 10.202, 14.506], [7.771, 5.064, 21.954], [5.522, 8.545, 18.244], [6.659, 6.815, 22.24], [2.846, 10.319, 23.756], [8.105, 6.819, 23.762], [1.41, 3.32, 22.219], [6.39, 3.421, 20.187], [4.246, 8.838, 19.71], [1.306, 3.292, 20.126], [4.011, 3.492, 15.107], [6.663, 10.316, 22.236], [6.722, 6.784, 20.099], [3.864, 10.836, 19.494], [5.289, 3.315, 23.712], [5.244, 5.064, 21.754], [1.409, 6.821, 22.222], [2.525, 8.572, 21.938], [3.241, 7.008, 16.396], [7.774, 8.566, 21.948], [9.249, 8.567, 23.332], [4.183, 3.197, 17.04], [9.351, 4.113, 18.576], [5.245, 8.56, 21.753], [8.104, 3.314, 23.765], [9.252, 1.568, 23.331], [5.29, 6.813, 23.713], [0.129, 1.34, 13.527], [-0.006, 5.07, 21.74], [2.221, 1.655, 19.198], [6.391, 10.155, 20.121], [3.215, 5.343, 13.28], [0.047, 3.32, 23.698], [8.437, 5.735, 17.797], [6.586, 5.228, 17.854], [3.992, 5.068, 23.334], [5.289, 10.317, 23.703], [2.725, 6.5, 18.189], [9.428, 6.74, 19.256], [2.528, 1.569, 21.936], [0.349, 1.62, 18.221], [3.993, 8.568, 23.334], [1.321, 6.763, 20.064], [7.603, 1.685, 18.723], [0.409, 8.601, 19.334], [2.524, 5.073, 21.938], [0.045, 6.819, 23.698], [9.058, 9.165, 16.06], [-0.001, 1.574, 21.74], [3.994, 1.567, 23.332], [0.001, 8.784, 17.46], [1.15, 10.454, 20.092], [7.776, 1.567, 21.945], [5.421, 5.17, 19.543], [2.847, 3.32, 23.749], [2.847, 6.822, 23.753], [9.478, 1.207, 19.753], [4.336, 8.288, 14.386], [4.117, 4.996, 17.898], [7.774, 10.549, 16.77], [0.782, 4.464, 12.505], [4.071, 6.707, 19.763], [1.021, 2.083, 15.033], [1.302, 8.041, 12.584], [8.946, 8.478, 12.988], [2.432, 7.192, 14.362], [7.593, 8.437, 14.761], [1.249, 5.14, 17.889], [5.526, 8.798, 12.72], [7.8, 4.015, 14.244], [7.875, 7.719, 17.352], [5.675, 7.371, 16.02], [4.054, 2.84, 19.242], [5.705, 5.307, 14.505], [0.423, 3.197, 16.717], [10.272, 7.654, 14.99]]}, "notes_on_the_results": {"known_limit": "Where our DFT code holds a lanthanide's 4f shell in the core, it uses pslibrary's PAW files with an added f projector. That projector was set by agreement with VASP, so a repeat in VASP isn't wholly independent. "}, "run_times": ["melt and quench of 2 cells with the learned potential PET-MAD, 64 runs (164 atoms): 2,642 to 5,636 s each on 4 vCPUs (AMD EPYC, Intel Xeon).", "r²SCAN relaxation in our DFT code, 128 runs (164 atoms): 145 to 1,518 s each on 16 vCPUs (AMD EPYC, Intel Xeon).", "HSE06 single point in our DFT code, 4 runs (164 atoms): 459 to 726 s each on 16 vCPUs (AMD EPYC)."]}